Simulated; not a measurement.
{"formula": "SrGaH5", "space_group": "Pnma", "property": "effective masses", "method": {"name": "r²SCAN without spin–orbit coupling or phonons, as the bare bands' conductivity masses, averaged over each edge's carriers at 300 K", "program": "The DFT code and BoltzTraP2 26.3.1", "known_error": "We have no test on bands as narrow as its holes', whose masses depend strongly on the functional, and whose real carriers often hop as small polarons, while in our tests the electrons' masses of 12 semiconductors were 8% off HSE06's."}, "notes": ["A carrier's mass is the harmonic mean over directions.", "The distance to the next band is the least at one k-point, among the states within 0.1 eV of the edge.", "Coordinates of k are in the reciprocal axes of the conventional cell.", "The remaining notes are on the crystal's structure and ground state.", "The gap in r²SCAN is typically 20 to 30% too narrow, by our tests."], "values": {"electron_mass_mₑ": 0.74, "electron_masses_by_direction_mₑ": {"along b": 0.5, "along c": 0.56, "along a": 3.7}, "electron_density_of_states_mass_mₑ": 1.0, "effective_density_of_conduction_states_at_300_K_per_cm3": 2.5e+19, "conduction_bottom_at": "Γ", "distance_to_the_next_conduction_band_eV": 0.09, "hole_mass_mₑ": 4.4, "hole_masses_by_direction_mₑ": {"along b": 2.0, "along c": 11, "along a": 13}, "hole_density_of_states_mass_mₑ": 9.6, "effective_density_of_valence_states_at_300_K_per_cm3": 7.5e+20, "valence_top_at": "near k = (0, 0.33, 0.08)", "distance_to_the_next_valence_band_eV": 0.0}, "structure": {"cell": {"a": 8.53, "b": 4.708, "c": 8.775}, "sites": [["Sr", "4c", 0.0065, 0.25, 0.1839], ["Ga", "4c", 0.1647, 0.25, 0.5835], ["H", "4c", 0.023, 0.25, 0.9118], ["H", "4c", 0.2159, 0.25, 0.41], ["H", "4c", 0.479, 0.25, 0.9028], ["H", "8d", 0.2253, 0.5235, 0.6691]], "relaxed_in": "r²SCAN", "starting_structure": "a calculated one from the Materials Project"}, "ground_state": {"method": "r²SCAN", "program": "dft", "energy_above_hull_meV_per_atom": 24, "magnetic_order": "none"}, "run_times": {"this_property": ["r²SCAN single point with band energies, 6 runs (28 atoms, 24 k-points): from 8 s (bands at 39 k-points) to 23 s (bands at 320 k-points) on 16 vCPUs (AMD EPYC), summing to 92 s.", "r²SCAN single point with band energies (28 atoms, 24 k-points, bands at 1 k-point): 16 s on 4 vCPUs (AMD EPYC).", "BoltzTraP2, band interpolation and Boltzmann transport (28 atoms, 8 bands, 656 irreducible k-points): 16 s on 4 vCPUs (AMD EPYC).", "Together these used 27 vCPU-minutes."]}}